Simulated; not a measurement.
{"title": "A matched pair for the selective deposition of Ru: RuCp₂, with no inhibitor, on TiSi₂(001) and on SiO₂", "precursor": "RuCp₂ [bis(cyclopentadienyl)ruthenium]", "co-reactant": "H₂ [hydrogen]", "series": ["Selective deposition: RuCp₂ [bis(cyclopentadienyl)ruthenium], with no inhibitor, on two surfaces. The first is each member in turn, and the second is amorphous SiO₂ with 4.1 OH per nm²", "Selective deposition: each precursor, with no inhibitor, on two surfaces. The first is bare C54-TiSi₂(001), and the second is amorphous SiO₂ with 4.1 OH per nm²"], "method": "Plane-wave PAW DFT, on periodic slabs. Learned potentials quenched any glass and proposed the poses and paths, and r²SCAN+rVV10 refined the lowest, so it gives the structures, bond lengths and charges. The other functionals' energies are single points on those structures, with hybrids only where the slab has a gap. A lower pose or path may exist, and only a few sorts of first reaction were searched.", "known_errors": "Such calculations failed our test of whether they predict a measured selectivity. A kinetic rule, which we fixed beforehand, turned their energies into a call of growth on one surface, on the other, or with no selectivity. It was right for 22 of 50 published cases (44%), where always saying “no selectivity” is right for 25. Of the 25 selective cases it got 6 and had 3 backwards, and it called 9 of the other 25 selective. Where all the functionals agreed it was right for 19 of 38. On 24 further cases it got 11, as does that same guess. This tests the slabs, the energies and that rule together, and says nothing of any one energy's accuracy. The simpler comparisons of rates that are given here weren't tested themselves, and neither they nor the methods' agreement should be read as a forecast of whether or where a film grows. Each surface is one small, ideal patch, which is taken to stay as it is. A rate is that of the most reactive site that was found, however scarce, so a face with few such sites can seem as reactive as one with many. Steps, grain boundaries, dirt, later reactions, the precursor's decomposition in the gas and the growth of nuclei are left out, so a ratio of first steps' rates isn't a film's selectivity. This method's transition states missed our check against measurements: r²SCAN+rVV10 put 18 of 19, mostly of small molecules on silicon and metals, lower against the gas than experiments do, and was off by 0.38 eV on average (76% of their mean size, or 3.7 decades in a rate at 250 °C), and rev-vdW-DF2 by 0.30 eV (59%). A second check judged r²SCAN+rVV10's mean errors by pass marks that we fixed beforehand. Its measurements are mostly of small molecules, and its desorptions mostly of weakly bound ones, near 200 K. The 55 free-energy barriers to desorption from metals were 22% off, mostly too high, which passes, but is no better than guessing one value for all (rev-vdW-DF2 was 30% off, mostly too low, and misses). Without Au and Ag r²SCAN+rVV10's error is 32%, which would miss. The 31 on bare oxides and graphite were 18% off, which passes (rev-vdW-DF2 was 29% off, and misses). The 20 prefactors of desorption were 1.5 decades off, mostly too high, which only just passes, but is no better than guessing one value for all. The 16 free-energy barriers to a first reaction on metals were 26% off, mostly too low, which misses (rev-vdW-DF2 was 26% off, mostly too low, and misses). The 14 free-energy barriers to a layer's decomposition on metals were 51% off, mostly too high, which misses, and is no better than guessing one value for all (rev-vdW-DF2 was 50% off, and misses). The worst was four times too high, in a perfect layer that left its fragments no free site, and 3 more layers gave no value. The 10 chances that a precursor reacts at a collision were 4.2 decades off, too high in 8, which misses, and is no better than guessing one value for all (rev-vdW-DF2 was 4.0 decades off, too high in 8, and misses). About half of those references are our estimates from the dose that saturates a face, whereas the calculation is for its best site. The 12 chances that H₂ or CH₄ reacts at a collision with a metal were 1.6 decades off, too high in 12, which passes (rev-vdW-DF2 was 1.0 decades off, too high in 10, and passes). The 43 full layers' densities were 27% off, which misses. On metals the outcome was right for 42 of 43 molecules that react on heating, and 18 of 27 that leave whole, which misses. Another 5 of its slowest cases hadn't ended. No rate was checked for a precursor of Mo, Ru or Hf, on a native oxide, or for any precursor on a layer. The TiSi₂(001) slab isn't in its lowest form. The values here count from the slab as it was prepared, unless they say otherwise. We didn't test whether a state has taken a lower form. The SiO₂ slab isn't in its lowest form. The values here count from the slab as it was prepared, unless they say otherwise.", "definitions": "Energies are electronic ones, in eV, with no zero-point term. A binding energy, a top and a reaction energy count from the surface and the molecule apart, and are negative where they lie lower. A reaction's top is its highest saddle, or what stands in for one, and its products may lie higher still. Its barrier is that top above the whole molecule's bound state, as it's given. No barrier was searched between that state and the gas or a path's start, so the desorption barrier is taken as the binding's size. A reaction's values are those of the site where its path was followed, and its product may lie lower at another. A table of the fastest reaction's rates takes each method's own fastest at each temperature. A star marks what is bound to the surface, and ·H a molecule or ligand that has taken up a hydrogen.", "rates": {"about": "Rates are by transition-state theory, from each named method's energies on r²SCAN+rVV10's structures, with a value for each temperature. The spread is the range of the methods' logarithms. rev-vdW-DF2 and optB88-vdW are close kin, so their agreement shows little. Gases are ideal, with their translation, rigid rotation, symmetry number and spin. Calculated vibrations are r²SCAN+rVV10's harmonic ones, of the whole molecule and of the surface's light atoms that it engages. A small imaginary one counts as real, and any under 50 cm⁻¹ is raised to that. Every site is taken to cover 0.2 nm², to match the calculated one, to ignore its neighbours and to trap each molecule that strikes it while it's empty. Desorption follows from that by detailed balance. “At once” marks a constant over kT/h, about 10¹³ s⁻¹, where this theory fails and no spread is given. A reaction's rate is how fast an unreacted site is converted for good, if that were its only reaction. A product can fall back until its by-product leaves, or until a further step uses it up, which is assumed to take a second. Only the time that a site spends unreacted is counted, so a rate can exceed that step's. An H atom that splits off an arriving molecule on a metal is assumed not to return. The rate includes the wait for a molecule, so it can't exceed the collisions, and methods that all reach that limit may still differ on the barrier. Tunnelling, other conformers and a weakly bound molecule's free gliding are left out, so the spread isn't the whole error. These are single steps on an ideal face, and not rates of growth.", "celsius": [150, 250, 350], "pressures_Pa": {"precursor": 10, "co-reactant": 100}}, "surfaces": {"TiSi₂(001)": {"is": "bare C54-TiSi₂(001)", "note": "This four-layer slab takes a slight (2×1) distortion, which is calculated and not a measured one.", "work_function_eV": {"r²SCAN+rVV10": 3.84}}, "SiO₂": {"is": "amorphous SiO₂ with 4.1 OH per nm²", "note": "This is one patch of 1.5 nm² of one glass, whose sites differ from each other and from other patches'. It has strained small rings, and hollows about 5 Å deep.", "slab's_band_edges_from_the_vacuum_eV": {"r²SCAN+rVV10": {"highest_filled": -8.15, "lowest_empty": -1.93}, "HSE06-D3(BJ)": {"highest_filled": -9.09, "lowest_empty": -1.75}}}}, "co_reactant_on_the_clean_surface": {"TiSi₂(001)": {"whole_molecule": {"shortest_distances_Å": {"its H to the face's Ti": 2.03}, "its_most_stretched_bond": "H–H, by 6%", "bader_charge_of_the_bound_molecule_e": -0.09, "binding_energy_eV": {"r²SCAN+rVV10": -0.43, "rev-vdW-DF2": -0.39, "optB88-vdW": -0.37, "spread": "0.06 eV (14%)"}, "vibrations": "calculated", "desorption": {"log10_prefactor_per_second_at_250_C": 14.7, "log10_rate_constant_per_second": {"r²SCAN+rVV10": [10.8, 11.5, 12.0], "rev-vdW-DF2": [11.2, 11.9, 12.3], "optB88-vdW": [11.5, 12.1, 12.5], "spread": [0.7, 0.6, 0.5]}}}, "fastest_reaction_by_r²SCAN+rVV10_at_250_C": {"equation": "H₂ → H* + H*", "doubts": ["Some of these results are doubtful; see the notes after them."], "sort": "scission of its H–H bond", "lengths_at_its_top_Å": {"H–H, parting": 1.29}, "bader_charge_of_the_gas's_atoms_at_its_end_e": -1.39, "barrier_eV": {"r²SCAN+rVV10": 0.38, "rev-vdW-DF2": 0.41, "optB88-vdW": 0.44, "spread": "0.06 eV (16%)"}, "top_eV": {"r²SCAN+rVV10": -0.05, "rev-vdW-DF2": 0.02, "optB88-vdW": 0.07, "spread": "0.12 eV"}, "reaction_energy_eV": {"r²SCAN+rVV10": -0.54, "rev-vdW-DF2": -0.45, "optB88-vdW": -0.41, "spread": "0.13 eV (24%)"}, "vibrations": "calculated", "log10_prefactor_per_second_at_250_C": 12.5, "notes_on_the_results": {"doubts": ["By r²SCAN+rVV10 at 250 °C its H could return within a second, so its rate holds only if that H is carried off."]}}, "log10_rate_of_the_fastest_reaction_per_site_per_second": {"r²SCAN+rVV10": [4.7, 4.5], "rev-vdW-DF2": [3.8, 3.8, 3.8], "optB88-vdW": [3.2, 3.3, 3.4]}}}, "co_reactant_on_what_the_precursor_leaves_at_250_C": {"SiO₂": {"the_fragment": "It's the product of O–H* + RuCp₂ → O–Ru(C₅H₅)* + CpH. The fragment is taken as given. An atom that is called the face's may be the fragment's.", "cell": "1.45 nm², 111 atoms before the gas, 1×1 k-points and 540 eV", "whole_molecule": {"shortest_distances_Å": {"its H to the face's Ru": 1.76}, "its_most_stretched_bond": "H–H, by 13%", "bader_charge_of_the_bound_molecule_e": -0.02, "binding_energy_eV": {"r²SCAN+rVV10": -0.39, "rev-vdW-DF2": -0.32, "optB88-vdW": -0.32, "HSE06-D3(BJ)": -0.38, "ωB97M-V": -0.4, "spread": "0.08 eV (21%)"}, "vibrations": "calculated", "desorption": {"log10_prefactor_per_second_at_250_C": 15.2, "log10_rate_constant_per_second": {"r²SCAN+rVV10": [11.8, 12.4, 12.9], "rev-vdW-DF2": [12.6, "at once", "at once"], "optB88-vdW": [12.6, "at once", "at once"], "HSE06-D3(BJ)": [11.9, 12.5, 13.0], "ωB97M-V": [11.7, 12.3, 12.8], "spread": [0.9, null, null]}}}, "fastest_reaction_by_r²SCAN+rVV10_at_250_C": {"equation": "Ru(C₅H₅)* + H₂ → RuH* + CpH", "doubts": ["Some of these results are doubtful; see the notes after them."], "sort": "transfer of its hydrogen to the fragment's C₅H₅", "lengths_at_its_top_Å": {"H–H, parting": 3.1, "H–C, forming": 1.1, "Ru–H, forming": 1.58}, "barrier_eV": {"r²SCAN+rVV10": 1.33, "rev-vdW-DF2": 1.29, "optB88-vdW": 1.24, "HSE06-D3(BJ)": 1.42, "ωB97M-V": 1.52, "spread": "0.28 eV (21%)"}, "top_eV": {"r²SCAN+rVV10": 0.94, "rev-vdW-DF2": 0.97, "optB88-vdW": 0.92, "HSE06-D3(BJ)": 1.04, "ωB97M-V": 1.13, "spread": "0.21 eV (22%)"}, "reaction_energy_with_the_by_product_in_the_gas_eV": {"r²SCAN+rVV10": 4.0, "rev-vdW-DF2": 4.14, "optB88-vdW": 4.1, "HSE06-D3(BJ)": 3.87, "ωB97M-V": 3.74, "spread": "0.40 eV (10%)"}, "the_same_with_the_product_settled_to_a_lower_form_which_the_rates_do_not_use_eV": {"r²SCAN+rVV10": 2.6, "rev-vdW-DF2": 2.95, "optB88-vdW": 2.92, "HSE06-D3(BJ)": 2.49, "ωB97M-V": 2.49, "spread": "0.46 eV (18%)"}, "desorption_barrier_of_the_by_product_eV": {"r²SCAN+rVV10": 4.0, "rev-vdW-DF2": 4.05, "optB88-vdW": 4.04, "HSE06-D3(BJ)": 3.75, "ωB97M-V": 3.51, "spread": "0.54 eV (14%)"}, "vibrations": "calculated", "log10_prefactor_per_second_at_250_C": 12.4, "notes_on_the_results": {"doubts": ["By r²SCAN+rVV10 at 250 °C its product mostly falls back, so its rate rests on the assumed further step, and would be higher if that is quicker.", "Another proposed path, which might be lower, came to nothing in DFT."]}}, "log10_rate_of_the_fastest_reaction_per_site_per_second": {"r²SCAN+rVV10": [-12.3, -11.9, -11.7], "rev-vdW-DF2": [-13.2, -12.7, -12.3], "optB88-vdW": [-12.9, -12.4, -12.1], "HSE06-D3(BJ)": [-13.6, -12.9, -12.5], "ωB97M-V": [-15.0, -14.1, -13.5], "spread": [2.7, 1.8]}, "other_reactions": [{"equation": "Ru(C₅H₅)* + H₂ → RuH(C₅H₅)* + H*, with that H on an atom that held the fragment", "r²SCAN+rVV10": {"top_eV": 0.51, "reaction_energy_eV": 0.4}, "notes_on_the_results": {"doubts": ["At 250 °C its product mostly falls back."]}}]}}, "comparison": {"about": "These are calculated steps on ideal slabs, and no forecast of whether or where a film grows, even where the methods agree. A rule that we built on such steps called 22 of 50 published cases of selective deposition rightly (44%), where always saying “no selectivity” gets 25. What follows comes from the same states as the rates above. The precursor's uptake is how often an empty site gains it for at least a second. Where the bound molecule stays that long, every collision is assumed to count, less any that a calculated saddle before that state turns back. Otherwise it's the collisions times the chance of its likeliest reaction that leaves its central atom there. It has a range where a product can fall back or carry that atom off, or where the whole molecule, if it ignored its neighbours, would fill most sites but leaves within a second, as the further step that uses that state up takes a second or no time. Where r²SCAN+rVV10 has a by-product leave within that second, its calculated exit is the further step, and gives no range.", "log10_of_the_precursor's_uptake_on_TiSi₂(001)_over_that_on_SiO₂": {"r²SCAN+rVV10": ["12.3 to 17.2", 14.6, 12.2], "rev-vdW-DF2": ["13.1 to 17.4", 14.6, 12.2], "optB88-vdW": ["8.4 to 13.1", 11.6, 9.7], "spread": [4.7, 3.0, 2.5]}, "at_250_C": "By r²SCAN+rVV10, on TiSi₂(001) the precursor binds by 2.2 eV and stays, and is assumed to be taken up at every collision, which is an upper limit, as any barrier on its way in is left out. On TiSi₂(001) its bound state already has a bond far longer than in the gas, and so is partly reacted. On TiSi₂(001) the face has to rearrange to reach its bound state. On SiO₂ the precursor is taken up by reacting (O–H* + RuCp₂ → O–Ru(C₅H₅)* + CpH), at under 10^-10 s⁻¹. Its calculated uptake is at least tenfold faster on TiSi₂(001) by all 3 methods."}, "run_times": {"about": "Measured hours of all the calculations that this pair draws on, most of which other records share. A card is a GPU.", "programs": ["dft", "dft", "PET-MAD-S 1.6.0", "simple-dftd3 1.7"], "r²SCAN+rVV10": {"core_hours": 671.02}, "rev-vdW-DF2": {"core_hours": 24.24}, "optB88-vdW": {"core_hours": 30.37}, "HSE06-D3(BJ)": {"core_hours": 29.04, "card_hours": 0.06}, "ωB97M-V": {"core_hours": 95.82, "card_hours": 0.15}, "searches, and other runs": {"core_hours": 216.52, "card_hours": 0.11}}}